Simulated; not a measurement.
{"material": "monolayer SnSe₂ on Cu(111)", "family": "contacts to monolayer semiconductors", "design": {"channel": "SnSe2", "contact": "Cu", "face": null}, "system": "monolayer SnSe₂ on Cu(111)", "channel": "SnSe₂", "contact": "Cu", "contact_structure": "fcc", "contact_face": "(111)", "method": "One unstrained sheet on a slab of the contact, relaxed in r²SCAN+rVV10 by our DFT code, with 0.1 eV of Gaussian smearing, from a structure that the learned potential PET-MAD had chosen and relaxed. The free sheet's HSE06 band edges, with spin–orbit shifts from r²SCAN in VASP, are placed by the electrostatic potential at the sheet's innermost atoms. The values are the cells' weighted mean.", "check_against_measurements": {"summary": "Against published spectra of 18 monolayers on clean conductors (such as those of Bruix et al.), hole barriers were 0.20 eV off (root mean square, and 0.64 at worst), and the change from one channel to another 0.13 eV off, while three monolayer transistors' electron barriers (Xing et al. and Liu et al.) were 0.16 to 0.63 eV under the calculated ones. The change from one contact to another is much less sure: in those spectra it was 0.23 eV off, no better than predicting no change (0.20), and in devices, mostly of thicker flakes that were calculated as one sheet, it was 0.34 eV off against 0.42, a gain that rests on one laboratory's series, with only 5 of 14 large calculated changes measured at half their size or more. One more measured contact gave no result, as its relaxation didn't settle. A later comparison, with one spectrum each of MoSSe, WSSe, PtTe₂, phosphorene, arsenene and PbI₂ (such as that of Sakano et al.), was worse: their hole barriers were 0.38 eV off (0.73 for phosphorene), and a change of channel 0.41 eV, against 0.73 for predicting none. Beyond those, only the dichalcogenides of Mo and W, PtSe₂, InSe and GaSe were compared. The other properties, the metallic compounds and most of the other contacts weren't.", "properties": {"electron barrier": {"bar": "missed, with an error of 0.23 eV in a change of contact in spectra, against 0.20 for predicting no change, though it met the bar in devices and, over all the spectra, for a change of channel", "least_change_taken_as_resolved": "0.45 eV"}, "hole barrier": {"bar": "missed, with an error of 0.23 eV in a change of contact in spectra, against 0.20 for predicting no change, though it met the bar in devices and, over all the spectra, for a change of channel", "least_change_taken_as_resolved": "0.45 eV"}}, "failed": {"a barrier's change between two contacts, against spectra": "an error in a change of 0.23 eV, against a bar of 0.40 and 0.20 for predicting no change, though it beat that against devices"}}, "limits": "This is an ideal, clean and static contact to an undoped sheet, unlike a metal that is evaporated straight onto one. The free sheet's edges are moved rigidly, which leaves out the contact's screening of the gap and the mixing of their states. Barriers read from transistors can be far lower. Only pure Fe, Co and Ni have spin, and no charge density wave is looked for, though a contact's free top layer can relax into one. The sheet can shift one thin slab's work function by up to about 0.3 eV.", "caution": "Some of these results are doubtful; see the notes after them.", "definitions": "The electron barrier is the sheet's conduction edge less the Fermi level, and the hole barrier the Fermi level less its valence edge. The spacing is between the two facing planes of atoms. The work of separation parts the two without letting either relax.", "free_sheet": {"structure": "1T", "lattice_A": [3.816, 3.816], "ionisation_energy_eV": 6.482, "electron_affinity_eV": 5.047}, "values": {"electron_barrier_eV": 0.035, "hole_barrier_eV": 1.4, "work_function_of_slab_underside_eV": 4.96, "vacuum_level_change_on_adding_sheet_eV": 0.051, "rigid_work_of_separation_J_per_m2": 1.812, "spacing_between_outer_planes_A": 2.06}, "cells": [{"contact_thickness": "5 planes", "contact_strains": [-0.0078, -0.0078], "area_A2": 37.84, "weight": 0.5, "values": {"electron_barrier_eV": 0.02, "hole_barrier_eV": 1.415, "work_function_of_slab_underside_eV": 4.951, "vacuum_level_change_on_adding_sheet_eV": 0.045, "rigid_work_of_separation_J_per_m2": 1.798, "spacing_between_outer_planes_A": 2.069}, "largest_force_eV_per_A": 0.032, "structure_from_learned_potential": {"cell_A": [[0.0, 6.61, 0.0], [-5.724, -3.305, 0.0], [0.0, 0.0, 27.772]], "symbols": ["Sn", "Se", "Se", "Sn", "Se", "Se", "Sn", "Se", "Se", "Cu", "Cu", "Cu", "Cu", "Cu", "Cu", "Cu", "Cu", "Cu", "Cu", "Cu", "Cu", "Cu", "Cu", "Cu", "Cu", "Cu", "Cu", "Cu", "Cu", "Cu", "Cu", "Cu", "Cu", "Cu", "Cu", "Cu", "Cu", "Cu", "Cu", "Cu", "Cu", "Cu", "Cu", "Cu"], "positions_A": [[-7.152, 3.85, 19.246], [-7.143, 6.061, 20.772], [-5.322, 4.972, 17.275], [-3.315, 3.855, 19.15], [-3.336, 6.052, 20.766], [-1.319, 5.029, 17.411], [-5.247, 7.139, 19.219], [-5.242, 9.342, 20.749], [-3.357, 8.162, 17.249], [-0.007, -0.005, 15.343], [-0.822, 2.366, 15.264], [-2.449, 0.455, 15.257], [-4.074, -1.42, 15.229], [-1.64, 4.711, 15.166], [-3.266, 2.848, 15.225], [-4.906, 0.952, 15.292], [-4.634, 2.361, 13.19], [-5.452, -1.888, 13.19], [-1.363, -0.472, 13.19], [-2.998, 4.249, 13.19], [-0.545, 3.777, 13.19], [-2.181, 1.888, 13.19], [-3.816, 0.0, 13.19], [-3.544, 1.416, 11.123], [-4.361, 3.777, 11.123], [-0.273, 5.193, 11.123], [-1.908, 3.305, 11.123], [-5.179, -0.472, 11.123], [-1.09, 0.944, 11.123], [-2.726, -0.944, 11.123], [-2.453, 0.472, 9.055], [-3.271, 2.833, 9.055], [-4.906, 0.944, 9.055], [-0.818, 2.361, 9.055], [-4.089, -1.416, 9.055], [0.0, 0.0, 9.055], [-1.636, 4.721, 9.055], [-1.363, -0.472, 7.0], [-2.181, 1.888, 7.0], [-3.816, 0.0, 7.0], [-5.452, -1.888, 7.0], [-2.998, 4.249, 7.0], [-4.634, 2.361, 7.0], [-0.545, 3.777, 7.0]]}, "structure_after_dft": {"cell_A": [[0.0, 6.61, 0.0], [-5.724, -3.305, 0.0], [0.0, 0.0, 27.772]], "symbols": ["Sn", "Se", "Se", "Sn", "Se", "Se", "Sn", "Se", "Se", "Cu", "Cu", "Cu", "Cu", "Cu", "Cu", "Cu", "Cu", "Cu", "Cu", "Cu", "Cu", "Cu", "Cu", "Cu", "Cu", "Cu", "Cu", "Cu", "Cu", "Cu", "Cu", "Cu", "Cu", "Cu", "Cu", "Cu", "Cu", "Cu", "Cu", "Cu", "Cu", "Cu", "Cu", "Cu"], "positions_A": [[-7.177, 3.853, 19.204], [-7.177, 6.06, 20.741], [-5.316, 4.934, 17.286], [-3.357, 3.843, 19.152], [-3.354, 6.045, 20.733], [-1.412, 4.983, 17.441], [-5.269, 7.134, 19.166], [-5.274, 9.333, 20.724], [-3.375, 8.191, 17.273], [-0.003, -0.002, 15.33], [-0.819, 2.372, 15.282], [-2.438, 0.469, 15.275], [-4.066, -1.41, 15.244], [-1.631, 4.717, 15.187], [-3.266, 2.859, 15.24], [-4.902, 0.948, 15.295], [-4.634, 2.361, 13.206], [-5.452, -1.888, 13.206], [-1.363, -0.472, 13.206], [-2.998, 4.249, 13.206], [-0.545, 3.777, 13.206], [-2.181, 1.888, 13.206], [-3.816, 0.0, 13.206], [-3.544, 1.416, 11.135], [-4.361, 3.777, 11.135], [-0.273, 5.193, 11.135], [-1.908, 3.305, 11.135], [-5.179, -0.472, 11.135], [-1.09, 0.944, 11.135], [-2.726, -0.944, 11.135], [-2.453, 0.472, 9.071], [-3.271, 2.833, 9.071], [-4.906, 0.944, 9.071], [-0.818, 2.361, 9.071], [-4.089, -1.416, 9.071], [0.0, 0.0, 9.071], [-1.636, 4.721, 9.071], [-1.363, -0.472, 7.017], [-2.181, 1.888, 7.017], [-3.816, 0.0, 7.017], [-5.452, -1.888, 7.017], [-2.998, 4.249, 7.017], [-4.634, 2.361, 7.017], [-0.545, 3.777, 7.017]]}}, {"contact_thickness": "6 planes", "contact_strains": [-0.0078, -0.0078], "area_A2": 37.84, "weight": 0.5, "values": {"electron_barrier_eV": 0.049, "hole_barrier_eV": 1.386, "work_function_of_slab_underside_eV": 4.968, "vacuum_level_change_on_adding_sheet_eV": 0.058, "rigid_work_of_separation_J_per_m2": 1.827, "spacing_between_outer_planes_A": 2.052}, "largest_force_eV_per_A": 0.038, "structure_from_learned_potential": {"cell_A": [[0.0, 6.61, 0.0], [-5.724, -3.305, 0.0], [0.0, 0.0, 29.818]], "symbols": ["Sn", "Se", "Se", "Sn", "Se", "Se", "Sn", "Se", "Se", "Cu", "Cu", "Cu", "Cu", "Cu", "Cu", "Cu", "Cu", "Cu", "Cu", "Cu", "Cu", "Cu", "Cu", "Cu", "Cu", "Cu", "Cu", "Cu", "Cu", "Cu", "Cu", "Cu", "Cu", "Cu", "Cu", "Cu", "Cu", "Cu", "Cu", "Cu", "Cu", "Cu", "Cu", "Cu", "Cu", "Cu", "Cu", "Cu", "Cu", "Cu", "Cu"], "positions_A": [[-8.453, 2.35, 21.328], [-8.441, 4.565, 22.812], [-6.728, 3.554, 19.376], [-4.635, 2.356, 21.161], [-4.65, 4.566, 22.818], [-2.551, 3.568, 19.376], [-6.545, 5.654, 21.282], [-6.542, 7.845, 22.811], [-4.637, 6.556, 19.376], [0.02, -0.007, 17.276], [-0.816, 2.363, 17.386], [-2.459, 0.479, 17.378], [-4.085, -1.422, 17.378], [-1.627, 4.728, 17.38], [-3.288, 2.823, 17.274], [-4.907, 0.968, 17.276], [-4.634, 2.361, 15.271], [-5.452, -1.888, 15.271], [-1.363, -0.472, 15.271], [-2.998, 4.249, 15.271], [-0.545, 3.777, 15.271], [-2.181, 1.888, 15.271], [-3.816, 0.0, 15.271], [-3.544, 1.416, 13.2], [-4.361, 3.777, 13.2], [-0.273, 5.193, 13.2], [-1.908, 3.305, 13.2], [-5.179, -0.472, 13.2], [-1.09, 0.944, 13.2], [-2.726, -0.944, 13.2], [-2.453, 0.472, 11.125], [-3.271, 2.833, 11.125], [-4.906, 0.944, 11.125], [-0.818, 2.361, 11.125], [-4.089, -1.416, 11.125], [0.0, 0.0, 11.125], [-1.636, 4.721, 11.125], [-1.363, -0.472, 9.057], [-2.181, 1.888, 9.057], [-3.816, 0.0, 9.057], [-5.452, -1.888, 9.057], [-2.998, 4.249, 9.057], [-4.634, 2.361, 9.057], [-0.545, 3.777, 9.057], [-0.273, 5.193, 7.0], [-1.09, 0.944, 7.0], [-2.726, -0.944, 7.0], [-4.361, 3.777, 7.0], [-1.908, 3.305, 7.0], [-3.544, 1.416, 7.0], [-5.179, -0.472, 7.0]]}, "structure_after_dft": {"cell_A": [[0.0, 6.61, 0.0], [-5.724, -3.305, 0.0], [0.0, 0.0, 29.818]], "symbols": ["Sn", "Se", "Se", "Sn", "Se", "Se", "Sn", "Se", "Se", "Cu", "Cu", "Cu", "Cu", "Cu", "Cu", "Cu", "Cu", "Cu", "Cu", "Cu", "Cu", "Cu", "Cu", "Cu", "Cu", "Cu", "Cu", "Cu", "Cu", "Cu", "Cu", "Cu", "Cu", "Cu", "Cu", "Cu", "Cu", "Cu", "Cu", "Cu", "Cu", "Cu", "Cu", "Cu", "Cu", "Cu", "Cu", "Cu", "Cu", "Cu", "Cu"], "positions_A": [[-8.45, 2.358, 21.293], [-8.423, 4.572, 22.776], [-6.667, 3.501, 19.382], [-4.634, 2.356, 21.174], [-4.657, 4.578, 22.774], [-2.626, 3.544, 19.383], [-6.543, 5.662, 21.184], [-6.546, 7.838, 22.775], [-4.608, 6.633, 19.382], [0.021, -0.004, 17.262], [-0.818, 2.36, 17.375], [-2.456, 0.472, 17.383], [-4.088, -1.419, 17.381], [-1.634, 4.723, 17.384], [-3.285, 2.816, 17.263], [-4.914, 0.964, 17.263], [-4.634, 2.361, 15.271], [-5.452, -1.888, 15.271], [-1.363, -0.472, 15.271], [-2.998, 4.249, 15.271], [-0.545, 3.777, 15.271], [-2.181, 1.888, 15.271], [-3.816, 0.0, 15.271], [-3.544, 1.416, 13.2], [-4.361, 3.777, 13.2], [-0.273, 5.193, 13.2], [-1.908, 3.305, 13.2], [-5.179, -0.472, 13.2], [-1.09, 0.944, 13.2], [-2.726, -0.944, 13.2], [-2.453, 0.472, 11.13], [-3.271, 2.833, 11.13], [-4.906, 0.944, 11.13], [-0.818, 2.361, 11.13], [-4.089, -1.416, 11.13], [0.0, 0.0, 11.13], [-1.636, 4.721, 11.13], [-1.363, -0.472, 9.066], [-2.181, 1.888, 9.066], [-3.816, 0.0, 9.066], [-5.452, -1.888, 9.066], [-2.998, 4.249, 9.066], [-4.634, 2.361, 9.066], [-0.545, 3.777, 9.066], [-0.273, 5.193, 7.011], [-1.09, 0.944, 7.011], [-2.726, -0.944, 7.011], [-4.361, 3.777, 7.011], [-1.908, 3.305, 7.011], [-3.544, 1.416, 7.011], [-5.179, -0.472, 7.011]]}}], "notes_on_the_results": {"notes": ["in the slab's own method the sheet's conduction edge lies at −0.15 eV from the Fermi level, so with 0.1 eV of smearing electrons enter that band and hold the Fermi level there; the electron barrier uses HSE06's edge with its spin–orbit shift, which lies at +0.19 eV from that one", "the sheet is chemically bound, by over 1 J/m², so mixed states may lie in its gap, and the barriers only say where the free sheet's edges would lie"]}, "run_times": ["starting structure from the learned potential PET-MAD, 2 runs (44 to 51 atoms): 29 to 32 s each on 16 vCPUs (Intel Xeon).", "r²SCAN+rVV10 relaxation in our DFT code, 2 runs (44 to 51 atoms): 319 to 372 s each on 16 vCPUs (AMD EPYC, Intel Xeon).", "r²SCAN+rVV10 single point in our DFT code, 2 runs (44 to 51 atoms): 137 to 683 s each on 16 vCPUs (AMD EPYC, Intel Xeon).", "r²SCAN+rVV10 single points on the whole and its two parts in our DFT code, 2 runs (44 to 51 atoms): 158 to 283 s each on 16 vCPUs (AMD EPYC, Intel Xeon)."]}